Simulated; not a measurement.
{"step": "Ti(N(CH3)2)2Cl2* → Ti(N(CH3)2)2Cl* + Cl*", "covered_by": "H*, 9 in the cell, or 6.6 a nm²", "face": "γ-TiAl(110)", "about": "Part of a network of reactions for the thermal atomic layer deposition of TiAl on itself. The slab was cut from the crystal at rev-vdW-DF2's lattice (a = 2.808, c = 4.064 Å), and is 8.4 Å thick, with its lowest 57% of atoms held and Al outermost. Its indices are those of the usual four-atom cell, whose a is √2 times that one. In rev-vdW-DF2 it had the lowest surface energy, by only 1 to 3%, of 8 endings of 5 low-index faces that aren't polar, each in its smallest cell, at chemical potentials midway between those of the film's equilibria with its two neighbouring solids. In rev-vdW-DF2's tests of this slab with Cl, CO and an adatom, a finer k-mesh than the energies' moved an energy of adsorption by up to 0.02 eV (1.3%), a wider cell (where the site was the same) by 0.02 eV (1.4%), and more held layers by 0.09 eV (6.0%), where the percentages are of those energies' mean size. The film is taken to be this form of the crystal, though it may grow in another, or be amorphous. The clean slab has no moment in rev-vdW-DF2, but r²SCAN+rVV10 has a magnetic state that is 5 meV an atom lower, which isn't used.", "method": "Plane-wave PAW DFT in our DFT code. rev-vdW-DF2 made the structures and vibrations, from starts that learned potentials proposed, and r²SCAN+rVV10, optB88-vdW and RPBE are single points on those structures. optB88-vdW is close kin to rev-vdW-DF2, so their agreement shows little. RPBE has no dispersion, so it binds large fragments too weakly, to the slab and to each other. A star marks what is adsorbed. Energies are electronic, with no zero-point energy unless they say so. PET-MAD ran with D3 dispersion. The slab is Al48Ti36, with its lowest 48 atoms held, in a cell of 1.37 nm² by 25 Å, with a dipole correction. Its k-mesh is 2×2 shifted for structures and 3×3 for energies, which are extrapolated from a Gaussian smearing of 0.2 eV. Each energy had a search for lower electronic states. rev-vdW-DF2's also tested for a magnet, and the other methods have spin only where it found one. In a bond or a structure the slab's atoms are marked (s) and the layer's (l), and z is from the slab's highest atom under the layer alone. Atoms count as bonded within 1.22 times the sum of their covalent radii plus 0.1 Å, and hollows of different stacking aren't told apart. Wavenumbers are with the slab held still, so by the reduced mass the stretch of a bond to one of its atoms is too low, by up to about half where that atom is much the lighter. The layer is held still too, so the stretch of a heavy atom's bond to one of its light atoms can be several times too low. The layer's copies are spectators, and whatever the equation names is added to them. Every structure has that same count, which stay whole on the slab but are arranged anew, and its energy is taken against the layer alone, as its own search arranged it, which needn't be the lowest way. What is added can squeeze the spectators into the rest of a small cell, which can cost more than on a wide face at this coverage. Only a metal atom that is added, bare or in a complex, may bond to spectators, and not if one of its ligands is their like. Any other bond to one counts as another species, and so as another step. Whether such a layer would form, or last at a process's temperature, isn't tested here. Each reactant and product is at its lowest found, in a cell of its own with the whole layer. But Ti(N(CH3)2)2Cl2* was sought by landing the free molecule, so a lower form may lie behind a barrier. A path may pass through such a form, and the values still count from the given one.", "the_layer_alone_in_rev-vdW-DF2": {"copies_by_their_bonds": {"H to 1 Al and 2 Ti": 8, "H to 2 Al and 2 Ti": 1}}, "search": "The learned potential PET-MAD began 18 scans and 40 guesses with the bonds half made, tried tops in 64 further arrangements of the spectators, and refined the lowest. DFT tried 3 of its lowest paths, and a lower one may exist. Moves between sites, of the spectators too, are taken to be faster than the step.", "known_errors": ["Against 15 barriers of small molecules on Ru, Rh, Ir and NiAl, derived from measurements (three are those of functionals that match molecular beams, one of them RPBE), the mean absolute error was 0.41 eV (46% of the mean size) in rev-vdW-DF2, 0.50 (55%) in r²SCAN+rVV10, 0.35 (39%) in optB88-vdW and 0.16 (18%) in RPBE. On average rev-vdW-DF2 put the 7 from the gas 0.56 eV (77%) too low, the 5 splittings on the surface 0.29 eV (31%) too low and the 3 recombinations 0.28 eV (22%) too high. In rev-vdW-DF2, 29 differences between them of over 0.2 eV (0.87 on average) were 58% off, and 86% had the right sign. So rev-vdW-DF2 missed our pass mark (0.2 eV and 25%, with differences under 50% off and 85% right in sign). RPBE met it. Trends between faces are barely tested. No measured case had a halogen, a precursor or a large ligand, or was on Mo or a silicide.", "In all 26 whole reactions that were checked against tabulated enthalpies (of metal halides, carbonyls and RuO₄), all four methods put the way from the gaseous precursor to the film too far uphill, by a mean 1.6 to 1.9 eV a molecule (47% to 57% of the mean size). Their spread doesn't show this error, and how it's shared among the steps is unknown.", "That check is of clean faces. Among spectators only two values were checked, water's binding among O on Ru and CO's barrier to burning among O on Rh (with 0.44 of a layer, against the measured 0.5), and the mean absolute error was 0.18 eV (20% of the mean size) in rev-vdW-DF2, 0.33 (37%) in r²SCAN+rVV10, 0.18 (21%) in optB88-vdW and 0.27 (30%) in RPBE. These are too few for a pass.", "A lower arrangement may exist. A fragment that is no step's reactant has seldom had such a start.", "Of 161 random states and tops on covered faces, a search twice as long from another seed found one lower by over 0.1 eV for 29 (18%), by 1.12 eV at most, and only a higher one for 25. It found one for 1 of the 2 that had none.", "In 14 random cases with no spin in the narrower cells, VASP's r²SCAN+rVV10 gave the saddles' heights over their two ends within 0.008 eV of this program's on average (1.0% of their mean size), and 0.04 eV at worst."], "outcome": "The top is a saddle that was converged on DFT's forces, with a negative curvature along its mode. DFT relaxations from its two sides gave the structures before and after it. Those could stop at 0.05 eV/Å, so either may be a shelf and no true minimum.", "top_above_the_reactants_eV": {"covered": {"rev-vdW-DF2": 0.57, "r²SCAN+rVV10": 0.66, "optB88-vdW": 0.54, "RPBE": 0.41, "range": "0.25 eV, 46% of their mean size (0.12 eV without RPBE)"}, "clean": {"rev-vdW-DF2": 0.56, "r²SCAN+rVV10": 0.64, "optB88-vdW": 0.56, "RPBE": 0.47}}, "top_above_the_free_molecule_eV": {"covered": {"rev-vdW-DF2": -2.04, "r²SCAN+rVV10": -2.19, "optB88-vdW": -2.18, "RPBE": -0.25, "range": "1.94 eV, 117% of their mean size (0.15 eV without RPBE)", "signs": "agree"}, "clean": {"rev-vdW-DF2": -1.76, "r²SCAN+rVV10": -1.87, "optB88-vdW": -1.84, "RPBE": 0.04}}, "rise_of_the_top_from_the_clean_face_eV": {"rev-vdW-DF2": -0.28, "r²SCAN+rVV10": -0.32, "optB88-vdW": -0.34, "RPBE": -0.29, "range": "0.06 eV, 20% of their mean size (0.06 eV without RPBE)", "signs": "agree"}, "entrance": "PET-MAD pressed the molecule through the layer onto the slab and lifted it off in several ways, and DFT relaxed only the highest point of the lowest one or two, with the height of its centre held and springs that keep its bonds from stretching far, which can raise it. A point whose layer then moved by over 0.8 Å is passed over, so the easiest way in may be lower. It lay 2.6 Å from the slab, and at -0.61 eV against the free molecule in rev-vdW-DF2. So no clear barrier over the gas was seen, but the potential may hide one further in.", "rates": {"about": "By transition-state theory, at kT/h over the highest in free energy of the top and the two sides, with no tunnelling, diffusion or count of equivalent paths. Where two fragments meet, a constant is per site, and is to be multiplied by both coverages. The adsorbate's atoms vibrate harmonically on a rigid slab, with imaginary modes and those under 50 cm⁻¹ raised to that, which understates the entropy of what is loosely bound. They leave out the layer's own vibrations and the entropy of its arrangements. The products apart have no energy here, so no rise to them is counted.", "°C": [200, 300, 400], "forward": {"rev-vdW-DF2_zero_point_change_to_the_top_eV": -0.04, "rev-vdW-DF2_prefactor_over_the_top_at_300_°C_per_s": "1.6e+13", "log10_rate_constant_per_s": {"rev-vdW-DF2": [7.5, 8.5, 9.3], "r²SCAN+rVV10": [6.5, 7.7, 8.6], "optB88-vdW": [7.8, 8.8, 9.5], "RPBE": [9.2, 9.9, 10.5], "range": [2.7, 2.2, 1.9], "range_without_RPBE": [1.3, 1.1, 0.9]}}, "from_the_gas": {"about": "Of an ideal gas that is trapped at every collision, and then either leaves or takes this step, on 15 sites a nm². It assumes a free way to where the path begins, which may be a ready hole in the layer, so the real chance may be orders of magnitude lower.", "collisions_per_site_and_s_at_10_Pa": [5600.0, 5100.0, 4700.0], "log10_chance_per_collision_if_the_way_in_is_free": {"rev-vdW-DF2": [0.0, 0.0, 0.0], "r²SCAN+rVV10": [0.0, 0.0, 0.0], "optB88-vdW": [0.0, 0.0, 0.0], "RPBE": [-6.8, -7.0, -7.2], "range": [6.8, 7.0, 7.2], "range_without_RPBE": [0.0, 0.0, 0.0]}}}, "in_rev-vdW-DF2": {"apart": {"Ti(N(CH3)2)2Cl2*": "Ti to 4 Al and 1 Ti; N to 1 Al (×2); Cl to 1 Al (×2)"}, "along_the_path": {"before": {"eV_against_the_top_on_the_structures_mesh": -0.55, "parting_Ti1–Cl20_Å": 2.42, "bonded": "Ti to 4 Al and 1 Ti; N to 1 Al (×2); Cl to 1 Al (×2)"}, "top": {"eV_against_the_top_on_the_structures_mesh": 0.0, "parting_Ti1–Cl20_Å": 3.52, "bonded": "Ti to 4 Al and 1 Ti; N to 1 Al (×2); Cl to 2 Al; Cl to 1 Al"}, "after": {"eV_against_the_top_on_the_structures_mesh": -0.43, "parting_Ti1–Cl20_Å": 5.1, "bonded": "Ti to 4 Al and 1 Ti; N to 1 Al (×2); Cl to 1 Al (×2)"}}, "at_the_top": {"bonds_to_the_slab_Å": {"Ti1–Al(s)": [2.75, 2.75, 2.79, 2.94], "Ti1–Ti(s)": [2.82], "N6–Al(s)": [1.98], "N15–Al(s)": [1.98], "Cl20–Al(s)": [2.38, 2.8], "Cl21–Al(s)": [2.43]}, "own_bonds_Å": {"Ti1–N6": 2.18, "C2–N6": 1.48, "N6–C7": 1.48, "Ti1–N15": 2.21, "C11–N15": 1.48, "N15–C16": 1.48, "Ti1–Cl21": 2.43}, "bader_charge_e": -1.88, "bader_charges_e": {"Ti1": 1.23, "C2": 0.3, "N6": -1.36, "C7": 0.28, "C11": 0.3, "N15": -1.36, "C16": 0.3, "Cl20": -0.83, "Cl21": -0.76}, "work_function_eV": {"the_layer_alone": 3.92, "with_it": 3.76}, "moment_of_the_cell_μB": 0.61, "wavenumbers_cm-1": "93i 64 79 86 114 125 134 141 152 185 195 198 203 209 227 237 247 257 280 287 288 300 322 401 408 503 505 886 891 1014 1016 1070 1071 1085 1088 1122 1123 1196 1201 1385 1388 1414 1416 1416 1419 1434 1435 1437 1438 1453 1454 2863 2872 2885 2892 2920 2930 2934 2949 3023 3029 3037 3061", "to_the_nearest_spectators_Å": ["H14–H(l) 2.74", "C2–H(l) 2.86", "Cl20–H(l) 2.94"], "structure_Å": "Ti1 0.00 0.00 1.63; C2 2.84 -1.03 2.76; H3 3.54 -1.89 2.75; H4 3.31 -0.21 2.20; H5 2.70 -0.70 3.80; N6 1.55 -1.44 2.15; C7 1.10 -2.64 2.88; H8 1.90 -3.41 2.88; H9 0.87 -2.40 3.93; H10 0.21 -3.08 2.42; C11 -1.53 2.52 2.86; H12 -2.47 3.10 2.89; H13 -1.20 2.36 3.91; H14 -0.76 3.11 2.36; N15 -1.76 1.23 2.17; C16 -2.91 0.58 2.84; H17 -3.75 1.29 2.92; H18 -3.25 -0.30 2.29; H19 -2.64 0.26 3.87; Cl20 -2.22 -2.66 2.21; Cl21 1.48 1.73 2.48; Ti(s) -0.10 -0.08 -1.19; Al(s) -1.94 -1.61 0.10; Al(s) 1.70 -1.62 0.19; Al(s) -1.97 1.37 0.21; Al(s) 1.76 1.45 0.09; Al(s) -1.93 -4.38 0.02; H(l) -0.05 4.17 -0.06; H(l) 3.50 -1.49 0.02; H(l) -3.76 -1.53 -0.01"}}, "doubts": ["Some of these results are doubtful; see the notes after them."], "notes_on_the_results": {"doubts": ["Ti(N(CH3)2)2Cl2* has a moment, but r²SCAN+rVV10 would make the whole slab a magnet. So that method ran without spin, and its energy includes rev-vdW-DF2's change with spin, of 0.00 eV.", "The top has a moment, but r²SCAN+rVV10 would make the whole slab a magnet. So that method ran without spin, and its energy includes rev-vdW-DF2's change with spin, of -0.03 eV.", "The top is taken against the reactant's rearranged layer too."]}, "run_times": ["a search for a fragment's layers with the learned potential PET-MAD (116 atoms): 2,488 s on 16 vCPUs (AMD EPYC).", "anneals by molecular dynamics, and relaxations with a learned potential, and not DFT (93 atoms): 123 s on one shared H100.", "relaxations with a learned potential, and not DFT (93 atoms): 2 s on one shared H100.", "rev-vdW-DF2 relaxation of a slab in our DFT code, 5 runs (93 atoms): 52 to 107 s each on 16 vCPUs (AMD EPYC, Intel Xeon).", "rev-vdW-DF2 single point on a slab in our DFT code, with a search for lower electronic states, 6 runs (93 to 114 atoms): 21 to 442 s each on 16 vCPUs (AMD EPYC, Intel Xeon).", "a search for a fragment's poses with the learned potential PET-MAD (105 atoms): 1,780 s on 16 vCPUs (AMD EPYC).", "a search for a step's saddles with the learned potential PET-MAD, 2 runs (105 to 114 atoms): 896 to 1,426 s each on 16 vCPUs (AMD EPYC, Intel Xeon).", "a search for a fragment's poses among spectators with the learned potential PET-MAD (114 atoms): 899 s on 16 vCPUs (AMD EPYC).", "rev-vdW-DF2 search for a saddle and its ends in our DFT code, with the learned potential PET-MAD choosing the steps (114 atoms): 1,128 s on 16 vCPUs (AMD EPYC).", "r²SCAN+rVV10 single point on a slab in our DFT code, with a search for lower electronic states, 3 runs (93 to 114 atoms): 184 to 423 s each on 16 vCPUs (AMD EPYC, Intel Xeon).", "optB88-vdW single point on a slab in our DFT code, with a search for lower electronic states, 2 runs (93 atoms): 55 to 98 s each on 16 vCPUs (AMD EPYC, Intel Xeon).", "RPBE single point on a slab in our DFT code, with a search for lower electronic states, 2 runs (93 atoms): 45 to 56 s each on 16 vCPUs (Intel Xeon).", "rev-vdW-DF2 single point on a slab in our DFT code, with a search for lower electronic states (114 atoms): 149 s on 32 vCPUs (AMD EPYC).", "optB88-vdW single point on a slab in our DFT code, with a search for lower electronic states (114 atoms): 241 s on 32 vCPUs (AMD EPYC).", "RPBE single point on a slab in our DFT code, with a search for lower electronic states (114 atoms): 136 s on 32 vCPUs (AMD EPYC).", "rev-vdW-DF2 force constants of an adsorbate by finite differences in our DFT code, 4 runs (114 atoms): 544 to 1,084 s each on 16 vCPUs (AMD EPYC, Intel Xeon)."]}